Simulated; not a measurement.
{"formula": "Y2Ir3Ga9", "space_group": "Cmcm", "property": "electric field gradients and quadrupole couplings", "method": {"name": "r²SCAN", "program": "dft", "known_error": "These runs use's own PAW data, which differ from the ground state's."}, "notes": ["The gradients are for atoms at rest. Vzz is the tensor's principal value of largest size. A coupling is the size of eQVzz/h, for the isotope's tabulated quadrupole moment Q (Stone, IAEA, INDC(NDS)-0833, 2021). A site's number counts its element's sites in the structure's order.", "Spin–orbit coupling is left out, which can move the gradients at and beside Ir. In our tests it moved some heavy elements' by next to nothing, and Bi's in Bi₂Se₃ by over half."], "caution": "Some of these results are doubtful; see the notes after them.", "structure": {"cell": {"a": 12.991, "b": 7.516, "c": 9.466}, "sites": [["Y", "8g", 0.1646, 0.1668, 0.25], ["Ir", "4a", 0, 0, 0], ["Ir", "8e", 0.3286, 0, 0], ["Ga", "4c", 0, 0.8703, 0.25], ["Ga", "8f", 0, 0.3343, 0.0664], ["Ga", "8g", 0.1032, 0.5595, 0.25], ["Ga", "16h", 0.1665, 0.1675, 0.5784]], "relaxed_in": "r²SCAN", "starting_structure": "a calculated one from the Materials Project"}, "values": {"sites": {"Y": {"Vzz_1e21_V_per_m2": 0.57, "asymmetry": 0.5}, "Ir1": {"Vzz_1e21_V_per_m2": 3.08, "asymmetry": 0.28, "Vzz_axis": "at 45° to its shortest bond (to Ga)", "isotope": "191Ir", "quadrupole_coupling_size_MHz": 60.9, "highest_NQR_line_MHz": 30.8}, "Ir2": {"Vzz_1e21_V_per_m2": 3.06, "asymmetry": 0.06, "Vzz_axis": "at 33° to its shortest bond (to Ga)", "isotope": "191Ir", "quadrupole_coupling_size_MHz": 60.4, "highest_NQR_line_MHz": 30.2}, "Ga1": {"Vzz_1e21_V_per_m2": -6.02, "asymmetry": 0.94, "isotope": "69Ga", "quadrupole_coupling_size_MHz": 24.9, "highest_NQR_line_MHz": 14.2}, "Ga2": {"Vzz_1e21_V_per_m2": 9.98, "asymmetry": 0.08, "isotope": "69Ga", "quadrupole_coupling_size_MHz": 41.3, "highest_NQR_line_MHz": 20.6}, "Ga3": {"Vzz_1e21_V_per_m2": 5.75, "asymmetry": 0.92, "isotope": "69Ga", "quadrupole_coupling_size_MHz": 23.8, "highest_NQR_line_MHz": 13.5}, "Ga4": {"Vzz_1e21_V_per_m2": 6.81, "asymmetry": 0.06, "isotope": "69Ga", "quadrupole_coupling_size_MHz": 28.2, "highest_NQR_line_MHz": 14.1}}}, "ground_state": {"method": "r²SCAN", "program": "dft", "energy_above_hull_meV_per_atom": 0, "magnetic_order": "none"}, "notes_on_the_results": {"notes": ["By Löwdin's projections in the DFT code, Ir1's d orbitals hold 8.10 electrons, and dxy + dx²−y² − (dxz + dyz)/2 − dz² is 0.00, with z along the axis of Vzz; Ir2's d orbitals hold 8.10 electrons, and dxy + dx²−y² − (dxz + dyz)/2 − dz² is +0.03, with z along the axis of Vzz. These counts move charge from anions to cations, so they compare only between sites with like neighbours, and to about 0.03 electron. A positive imbalance makes Vzz more positive, but uneven p orbitals, which aren't counted, often outweigh it.", "The gradient at Ir1 and Ir2 is less sure than the known error says.", "At Y, Ga1, Ga2, Ga3 and Ga4, a coarser mesh of k-points may change the gradient by up to a quarter, or by 0.04 × 10²¹ V/m² where it is small.", "Where the asymmetry is near 1, Vzz's sign and axis say little."]}, "run_times": {"this_property": ["r²SCAN single point with electric field gradients (28 atoms, 240 k-points): 68 s on 4 vCPUs (Intel Xeon).", "r²SCAN single point with electric field gradients on a coarser k-mesh as a check (28 atoms, 144 k-points): 1.9 min on 4 vCPUs (Intel Xeon).", "r²SCAN single point (28 atoms, 192 k-points): 61 s on 16 vCPUs (Intel Xeon).", "Together these used 29 vCPU-minutes."]}}